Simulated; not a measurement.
{"formula": "ZnO", "space_group": "F-43m", "property": "large polarons", "method": {"name": "r²SCAN, by Fröhlich's model and Feynman's solution of it, from the band masses, the Born charges and the vibrations at Γ", "program": "dft", "known_error": "In our tests on six simple semiconductors and halides, the electrons' coupling lay within 20% of the value that follows from measurements in five (listed by Devreese, arXiv:cond-mat/0004497) and was half of it in CuCl (whose measured phonon we took from memory), and holes, edges of d or f bands and compounds of Pb, Bi or Po weren't tested."}, "notes": ["Masses are in electron masses, at the polar phonons' energy from each band edge, and α is the Fröhlich coupling. The model leaves out short-range forces, which can trap a carrier whatever its α.", "The remaining notes are on the crystal's structure and ground state.", "A real form can lie above another if it is made at high pressure or temperature. DFT can also misrank two forms, as r²SCAN puts rutile above anatase, and hcp Co above bcc.", "The gap of an oxide of Zn, Cd, In or tetravalent Sn in r²SCAN is often half the real one."], "caution": "Some of these results are doubtful; see the notes after them.", "values": {"electron_frohlich_coupling": 0.69, "electron_polaron_binding_meV": 48, "electron_polaron_mass_m_e": 0.21, "hole_frohlich_coupling": 1.85, "hole_polaron_binding_meV": 131, "hole_polaron_mass_m_e": 2.4, "mean_longitudinal_polar_phonon_meV": 69}, "structure": {"cell": {"a": 4.553}, "sites": [["Zn", "4a", 0, 0, 0], ["O", "4c", 0.25, 0.25, 0.25]], "relaxed_in": "r²SCAN", "starting_structure": "a calculated one from the Materials Project"}, "ground_state": {"method": "r²SCAN", "program": "dft", "energy_above_hull_meV_per_atom": 9, "magnetic_order": "none"}, "notes_on_the_results": {"notes": ["ε∞ is 4.51 and ε₀ is 9.26, and 1/ε∞ − 1/ε₀, as a mean over directions, is 0.114. The longitudinal polar modes that screen most lie at about 69 meV.", "Electrons, at Γ: the conductivity mass is 0.19, and α uses ⟨√m⟩² = 0.19. Summed over the polar modes, α is 0.69, and with a mean phonon of 69 meV the length √(ħ/2mω) is 17.1 Å. The polaron is bound by 48.3 meV, and its mass is 0.21.", "Holes, at Γ: the conductivity mass is 1.6, and α uses ⟨√m⟩² = 1.3, over 3 bands. Summed over the polar modes, α is 1.85, and with a mean phonon of 69 meV the length √(ħ/2mω) is 6.4 Å. The polaron is bound by 131 meV, and its mass is 2.4. The bands' mixing, which is left out, would make the polaron heavier. By direction and band, the masses run from about 0.20 to 4.5 or more, so one mass stands for them only roughly.", "With so narrow a calculated gap, ε∞ and a light band's mass can be far off, and the polarons' values with them.", "The remaining notes are on the crystal's structure and ground state.", "The crystal lies 9 meV per atom above another structure of this formula, a measured one (COD 2300450) in space group P6_3mc."]}, "run_times": {"this_property": ["r²SCAN DFPT Γ-point phonons, permittivity and Born charges with their ground state (2 atoms, 10×10×10 k-mesh, 10×10×10 k-mesh for the field's response in a reduced basis): 17 s on 4 vCPUs (AMD EPYC).", "r²SCAN single point with band energies (2 atoms, 7×7×7 k-mesh, bands at 49 k-points): 2 s on 4 vCPUs (AMD EPYC).", "Together these used 76 vCPU-seconds."]}}